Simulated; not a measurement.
{"formula": "ZrCoSb", "space_group": "F-43m", "property": "relaxed structure and ground state", "method": {"name": "HSEsol", "program": "dft", "in_general": "The crystal is relaxed with density functional theory in a plane-wave PAW code, using HSEsol, a hybrid of PBEsol with a quarter of exact exchange at short range, with spin. DFT starts from a learned potential's guess (PET-MAD or PET-OMat) where that lies near the starting structure, and from the starting structure too where the guess goes far. A few collinear magnetic orders are tried wherever a moment survives, and the relaxation keeps the starting symmetry unless such an order lowers it. All this is at 0 K, for perfectly ordered crystals, without zero-point energy, spin–orbit coupling, a Hubbard U or long-range dispersion forces. Here r²SCAN relaxes each crystal first and searches its magnetic orders. HSEsol then relaxes it again on a coarser k-mesh, and its energy is corrected to the usual mesh by the change that r²SCAN shows between the two. In HSE06, where we tested it, that leaves an error of about 2 meV per atom in an insulator, and up to 20 in a metal. Where both functionals give a crystal no moments and a gap of over 0.15 eV, and r²SCAN shows that the coarser mesh displaces its structure, that is corrected in the same way.", "caveats": ["The hcp Co that was compared keeps the crystal's symmetry. In our tests in HSE06, a state of its d orbitals with lower symmetry lay up to 0.11 eV per atom below that, though still above fcc Co.", "HSEsol keeps HSE06's screening length, which HSE06's authors chose partly by its agreement with 13 solids' measured band gaps, and this crystal may have been among them."]}, "notes": ["The hcp Co that was compared keeps the crystal's symmetry. In our tests in HSE06, a state of its d orbitals with lower symmetry lay up to 0.11 eV per atom below that, though still above fcc Co."], "structure": {"cell": {"a": 5.982}, "sites": [["Zr", "4a", 0, 0, 0], ["Co", "4c", 0.25, 0.25, 0.25], ["Sb", "4b", 0.5, 0.5, 0.5]], "relaxed_in": "HSEsol", "starting_structure": "a calculated one from the Open Quantum Materials Database", "before_relaxation": {"space_group": "F-43m", "cell": {"a": 6.069}, "sites": [["Zr", "4a", 0, 0, 0], ["Co", "4c", 0.25, 0.25, 0.25], ["Sb", "4b", 0.5, 0.5, 0.5]]}}, "values": {"volume_Å3_per_atom": 17.84, "density_g_per_cm3": 8.44, "formation_energy_eV_per_atom": -0.749, "band_gap_eV": 1.64, "least_direct_gap_eV": 2.56, "magnetic_order": "none"}, "notes_on_the_results": {"notes": ["Relaxed ZrCoSb: space group F-43m, 3 atoms in the primitive cell, 17.84 Å³ per atom, 8.44 g/cm³", "Neighbours: Zr has 4 Co at 2.59 Å and 6 Sb at 2.99 Å. Co has 4 Zr at 2.59 Å and 4 Sb at 2.59 Å. Sb has 4 Co at 2.59 Å and 6 Zr at 2.99 Å.", "Formation energy: −0.749 eV per atom, from ω-Zr (space group P6/mmm; HSEsol puts this form 12 meV per atom lower than hcp Zr), ferromagnetic fcc Co (space group Fm-3m; HSEsol puts this form 172 meV per atom lower than hcp Co) and rhombohedral Sb (space group R-3m).", "Magnetism: no moments. No lower state with moments came from a search in r²SCAN, or from a start with high spins in HSEsol.", "r²SCAN had relaxed the crystal to 18.59 Å³ per atom.", "Band gap (HSEsol): 1.64 eV, indirect, from Γ to X. The least direct gap is 2.56 eV, at a point near k = (1, 0.12, 0.02). On this structure r²SCAN's gap is 1.25 eV, from L to X, and its least direct gap is 2.03 eV. Here k is in the reciprocal axes of the conventional cell."]}, "run_times": {"this_calculation": ["The learned potential PET-OMat, first guess at the structure, which DFT may not use (3 atoms): 7 s on 4 vCPUs (Intel Xeon).", "r²SCAN single point, 4 runs (3 atoms): from 4 s (5×5×5 k-mesh) to 5 s (1,024 k-points) on 4 vCPUs (Intel Xeon), summing to 19 s.", "r²SCAN relaxation (3 atoms, 6×6×6 k-mesh, 2 steps): 4 s on 4 vCPUs (Intel Xeon).", "HSEsol single point, 3 runs (3 atoms, 5×5×5 k-mesh): from 20 s to 50 s (spin-polarised) on 16 vCPUs (Intel Xeon), summing to 92 s.", "HSEsol relaxation (3 atoms, 5×5×5 k-mesh, 5 steps): 59 s on 16 vCPUs (Intel Xeon).", "r²SCAN single point with band energies, 4 runs (3 atoms, 6×6×6 k-mesh): from 4 s (bands at 7 k-points) to 5 s (bands at 19 k-points) on 4 vCPUs (Intel Xeon), summing to 19 s.", "HSEsol single point with band energies (3 atoms, 7×7×7 k-mesh, bands at 4 k-points): 81 s on 16 vCPUs (AMD EPYC).", "Together these used 65 vCPU-minutes."]}}